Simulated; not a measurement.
{"formula": "Sn3N4", "space_group": "Fd-3m", "property": "surface energy and band edges", "of": {"face": "(1 1 1)", "termination": "half a plane of Sn, with Sn at 0.65 Å and 3 N at 1.35 Å beneath it as cut"}, "method": {"name": "r²SCAN on a slab, with HSE06 for the band edges that are marked so", "program": "dft", "known_error": "In our tests on ten faces, ionisation energies were on average 0.4 eV off in HSE06 and 0.8 in r²SCAN, and up to 1.1 and 1.7 too low (MgO), and seven faces' affinities 0.3 and 0.4 eV off on average, and up to 0.9 and 1.2; the surface energy is untested."}, "notes": ["The band edges given are the crystal's own.", "The surface stress is rough: in our test on one face of a metal, it went from 0.8 to 1.9 N/m with the mesh and the thickness.", "The cut leaves half of one plane on each side, and a face that ends in a whole plane can have very different values.", "The cut breaks 14.1 Sn–N (2.10 to 2.18 Å) bonds per nm², for the two new faces together.", "The slab is bare and stoichiometric. A learned potential (PET-OMat) chose its cut and starting positions, from which r²SCAN relaxed it, with its middle held. A reconstruction may have been missed.", "The values leave out spin–orbit coupling."], "caution": "Some of these results are doubtful; see the notes after them.", "values": {"surface_energy_J_per_m2": 2.16, "ionisation_energy_eV": 5.65, "electron_affinity_eV": 4.73, "ionisation_energy_hse06_eV": 6.04, "electron_affinity_hse06_eV": 4.4, "work_function_eV": 5.43, "gap_at_face_eV": 0.0, "tensile_surface_stress_averaged_over_directions_N_per_m": -1.4, "outer_atoms_move_out_from_slab_middle_A": {"Sn": 0.21}}, "measured": ["Measured on Sn3N4 (Fd-3m): ionisation energy 5.9 eV (film)."], "structure": {"origin_choice": 2, "cell": {"a": 9.037}, "sites": [["Sn", "8a", 0.125, 0.125, 0.125], ["Sn", "16d", 0.5, 0.5, 0.5], ["N", "32e", 0.259, 0.259, 0.259]], "relaxed_in": "r²SCAN", "starting_structure": "a calculated one from the Materials Project", "slab": {"atoms": 84, "thickness_A": 15.7, "surface_cell": {"a": 6.39, "b": 11.07, "gamma": 90.0}}}, "ground_state": {"method": "r²SCAN", "program": "dft", "energy_above_hull_meV_per_atom": 89, "magnetic_order": "none"}, "notes_on_the_results": {"notes": ["The face has states of its own at the Fermi level. Moments or a larger reconstruction could open a gap and lower the energy.", "HSE06 was run on a mesh that is coarse for a slab with no gap, so its band edges are less sure.", "Another cut of this face gives 2.22 J/m², as the mean of its two sides.", "The remaining notes are on the crystal's structure and ground state.", "At its size, the gap in r²SCAN is typically 20 to 40% too narrow, by our tests, and can be under half the real one."]}, "run_times": {"this_property": ["The learned potential PET-OMat, first guess at the structure, which DFT may not use (14 atoms): 11 s on 4 vCPUs (AMD EPYC).", "The learned potential PET-OMat, screening and relaxations of candidate slabs, 3 runs (at most 128 atoms): from 2.3 min (1 face) to 9.5 min (8 faces) on 16 vCPUs (AMD EPYC), summing to 18 min.", "r²SCAN relaxation in a fixed cell, 3 runs (84 atoms, cell with vacuum): from 45 s (9 k-points, 7 steps) to 3.9 min (8 k-points, 16 steps) on 16 vCPUs, summing to 5.6 min.", "r²SCAN single point, 4 runs: from 15 s (14 atoms, 190 k-points) to 80 s (84 atoms, 10 k-points, cell with vacuum) on 16 vCPUs, summing to 3.4 min.", "r²SCAN relaxation in a fixed cell, 11 runs (cell with vacuum): from 16 s (28 atoms, 16 k-points, 5 steps) to 6.7 min (140 atoms, 18 k-points, 7 steps) on 16 vCPUs (AMD EPYC), summing to 23 min.", "r²SCAN single point, 21 runs: from 14 s (28 atoms, 120 k-points) to 7.2 min (140 atoms, 45 k-points, cell with vacuum) on 16 vCPUs (AMD EPYC), summing to 36 min.", "r²SCAN single point, 5 runs: from 13 s (14 atoms, 175 k-points) to 63 s (14 atoms, 1,215 k-points) on 4 vCPUs (AMD EPYC), summing to 2.6 min.", "r²SCAN single point with band energies (126 atoms, 10 k-points, bands at 14 k-points, cell with vacuum): 4.4 min on 16 vCPUs (AMD EPYC).", "r²SCAN single point with band energies (14 atoms, 5×5×5 k-mesh, bands at 1 k-point): 7 s on 4 vCPUs (AMD EPYC).", "HSE06 single point with band energies (14 atoms, 5×5×5 k-mesh, bands at 1 k-point): 16 s on 16 vCPUs (AMD EPYC).", "HSE06 single point, 5 runs (cell with vacuum): from 69 s (28 atoms, 16 k-points) to 8.4 min (84 atoms, 8 k-points) on 16 vCPUs (AMD EPYC), summing to 28 min.", "Together these used 32 vCPU-hours.", "These runs were for 6 cuts of its faces together."]}}